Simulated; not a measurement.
{"formula": "AuC3NH5Cl", "space_group": "P2_1/m", "property": "relaxed structure and formation energy", "method": {"name": "r²SCAN+rVV10", "program": "dft", "known_error": "On molecular and organic crystals with hydrogen in our tests, none with a Hubbard U, it put 14 formation energies 0.1 eV per atom below their measured enthalpies, and made volumes 5% too small, on average. Its competing phases and elements may have used any of our builds. Put on one zero, their energies agreed within 0.13 meV per atom in nine of ten, but about one magnetic run in fifty ended in another state."}, "notes": ["The values with spin–orbit coupling rest on a further run, with no atom moved. All the others leave it out.", "The hull is built from a list of measured and predicted phases of these elements, in the same method. Most of those were relaxed by a learned potential and then loosely by DFT, which in a few left the potential's cell as it was.", "In our tests the cohesive energies of 22 transition metals missed by 0.4 eV per atom on average, and a compound carries its elements' errors in proportion.", "The formation energy leaves out zero-point energy, which matters with so much hydrogen.", "The cohesive energy is relative to free atoms, and not to free molecules.", "An organic compound can lie far above the hull and still keep, since its bonds change only over high barriers.", "A label such as H1 counts that element's sites, in the structure's order.", "The formation energy is relative to N₂ molecules, H₂ molecules, fcc Au, graphite and Cl₂ molecules.", "In a crystal of molecules, the gap in r²SCAN+rVV10 was typically 35 to 45% narrower than by G₀W₀ in our tests.", "With spin–orbit coupling a gap in r²SCAN+rVV10 is usually too narrow, so it needn't be nearer the real one than the gap without."], "structure": {"cell": {"a": 4.286, "b": 6.142, "c": 9.934, "beta": 96.21}, "sites": [["N", "2e", 0.0395, 0.25, 0.1948], ["H", "2e", 0.0057, 0.25, 0.5311], ["H", "4f", 0.2597, 0.6053, 0.6881], ["H", "4f", 0.2767, 0.1054, 0.4426], ["Au", "2e", 0.3775, 0.25, 0.9381], ["C", "2e", 0.1288, 0.25, 0.4406], ["C", "2e", 0.166, 0.25, 0.0978], ["C", "2e", 0.8902, 0.25, 0.3156], ["Cl", "2e", 0.6204, 0.25, 0.7446]], "relaxed_in": "r²SCAN+rVV10", "before_relaxation": {"source": "a measured one from the Crystallography Open Database", "space_group": "P2_1", "cell": {"a": 4.474, "b": 6.326, "c": 10.096, "beta": 96.17}, "sites": [["N", "2a", 0.035, 0, 0.1873], ["H", "2a", 0.02, 0.0046, 0.5126], ["H", "2a", 0.2121, 0.3599, 0.6849], ["H", "2a", 0.235, 0.1438, 0.4303], ["H", "2a", 0.2447, 0.6116, 0.688], ["H", "2a", 0.2673, 0.8918, 0.4335], ["Au", "2a", 0.3753, 0.004, 0.934], ["C", "2a", 0.099, 0.494, 0.689], ["C", "2a", 0.125, 0.01, 0.4324], ["C", "2a", 0.171, 0.002, 0.0919], ["Cl", "2a", 0.3872, 0.506, 0.2556]]}}, "values": {"formation_energy_eV_per_atom": -0.114, "energy_above_hull_meV_per_atom": 301, "cohesive_energy_eV_per_atom": 4.18, "band_gap_eV": 3.63, "gap_is_direct": false, "least_direct_gap_eV": 3.82, "density_g_per_cm3": 3.67, "volume_Å3_per_atom": 11.82, "magnetic_order": "none", "formation_energy_with_spin_orbit_eV_per_atom": -0.111, "band_gap_with_spin_orbit_eV": 3.46, "least_direct_gap_with_spin_orbit_eV": 3.63, "dimensions_of_bonding": 0, "is_polar": false, "nearest_neighbours_Å": {"H–C": 1.09, "N–C": 1.16, "Au–C": 1.91, "Au–Cl": 2.28}, "neighbours": {"N": "2 C at 1.16 and 1.42 Å (179° apart)", "H1, H2 and H3": "1 C at 1.09 Å", "Au": "1 C at 1.91 Å and 1 Cl at 2.28 Å (C–Au–Cl 179°)", "C1": "3 H at 1.09 Å and 1 C at 1.52 Å", "C2": "1 N at 1.16 Å and 1 Au at 1.91 Å (N–C–Au 180°)", "C3": "2 H at 1.09 Å (109° apart), 1 N at 1.42 Å and 1 C at 1.52 Å (N–C–C 111°)", "Cl": "1 Au at 2.28 Å"}, "shortest_distances_of_other_pairs_Å": {"Au–Au": 3.43}, "lowest_mixture_of_other_formulas": [{"formula": "NH4Cl", "space_group": "P-43m", "share_of_atoms": 0.545, "formation_energy_eV_per_atom": -0.706, "structure_is_from": "the Materials Project"}, {"formula": "C", "share_of_atoms": 0.25}, {"formula": "CH4", "space_group": "I-43m", "share_of_atoms": 0.114, "formation_energy_eV_per_atom": -0.258, "structure_is_from": "the Materials Project"}, {"formula": "Au", "share_of_atoms": 0.091}], "energy_above_that_mixture_meV_per_atom": 301}, "measured": ["Measured at 173 K, in space group P2_1: a = 4.474 Å, b = 6.326 Å, c = 10.096 Å and β = 96.17° (Bachman et al., Journal of the American Chemical Society, 2001; COD 4115564). The relaxed volume is 8.5% smaller. The relaxed crystal is more symmetric than the measured one: its cell's shape differs by strains of up to 1.4%, and its atoms are displaced by up to 0.23 Å."], "notes_on_the_results": {"notes": ["DFT reaches this structure both by itself and after a learned potential has taken the relaxation's first steps. No distortion of lower symmetry was looked for, except any that an order of spins or orbitals brings, so the crystal may be unstable against one.", "Its volume ends 8% smaller than in the measured structure from which it began. The calculation leaves out thermal and zero-point expansion.", "The crystal's relaxation began in space group P2_1 with 22 atoms in the primitive cell, and ended within 0.03 Å of the higher symmetry of space group P2_1/m.", "The strongest bonds, judged by their lengths, form separate AuC₃NH₅Cl groups, and the shortest contact between those is H–H at 2.48 Å. Between atoms other than H it is N–Cl at 3.42 Å.", "No other structure of this formula was found to lie lower.", "No moments survive from a start with parallel spins.", "The band gap is indirect, from the zone-boundary point k = (0.5, 0, −0.5) to Γ. The least direct gap lies at a point near k = (0.2, 0, 0.25). Here k is in the reciprocal axes of the conventional cell."]}, "run_times": {"relaxation_and_ground_state": ["The learned potential PET-MAD, first guess at the structure, which DFT may not use (22 atoms): 20 s on 4 vCPUs (AMD EPYC).", "r²SCAN+rVV10 single point, 2 runs (22 atoms, 30 k-points, spin-polarised): 9 s each on 16 vCPUs (AMD EPYC).", "r²SCAN+rVV10 single point (22 atoms, 30 k-points): 13 s on 4 vCPUs (AMD EPYC).", "r²SCAN+rVV10 relaxation, 5 runs (22 atoms): from 5 s (36 k-points, 2 steps) to 23 s (30 k-points, 13 steps) on 16 vCPUs (AMD EPYC), summing to 69 s.", "r²SCAN+rVV10 single point with band energies, 2 runs (22 atoms, 36 k-points): 6 s (bands at 37 k-points) and 10 s (bands at 94 k-points) on 16 vCPUs (AMD EPYC).", "r²SCAN+rVV10+SOC single point with band energies, 2 runs (22 atoms, 30 k-points): 9 s (bands at 14 k-points) and 12 s (with a search for the band edges over many further k-points) on 16 vCPUs (AMD EPYC).", "Together these used 35 vCPU-minutes."]}}